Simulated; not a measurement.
{"formula": "Ca4Au5Ge2", "space_group": "P2/m", "property": "relaxed structure and formation energy", "method": {"name": "r²SCAN", "program": "dft", "known_error": "On alloys and other crystals with few anions or none in our tests, it missed measured formation enthalpies by 0.05 eV per atom and volumes by 1.5% on average. Its competing phases and elements may have used any of our builds. Put on one zero, their energies agreed within 0.13 meV per atom in nine of ten, but about one magnetic run in fifty ended in another state."}, "notes": ["A learned potential took the relaxation's first steps, and DFT finished it. No distortion of lower symmetry was looked for, except any that an order of spins or orbitals brings, so the crystal may be unstable against one.", "The values with spin–orbit coupling rest on a further run, with no atom moved. All the others leave it out.", "The hull is built from a list of measured and predicted phases of these elements, in the same method. Most of those were relaxed by a learned potential and then loosely by DFT, which in a few left the potential's cell as it was.", "In our tests the cohesive energies of 22 transition metals missed by 0.4 eV per atom on average, and a compound carries its elements' errors in proportion.", "The states at the Fermi level are averaged over about 0.1 eV.", "A label such as Ca1 counts that element's sites, in the structure's order.", "The formation energy is relative to fcc Ca, fcc Au and diamond Ge.", "Our list of phases has no other structure of this formula, so none was compared."], "values": {"formation_energy_eV_per_atom": -0.708, "energy_above_hull_meV_per_atom": 91, "cohesive_energy_eV_per_atom": 3.73, "band_gap_eV": 0.0, "states_at_fermi_level_per_eV_per_atom": 0.4, "unenhanced_sommerfeld_coefficient_mJ_per_K2_per_mol_of_atoms": 0.94, "density_g_per_cm3": 8.64, "volume_Å3_per_atom": 22.56, "magnetic_order": "none", "formation_energy_with_spin_orbit_eV_per_atom": -0.714, "band_gap_with_spin_orbit_eV": 0.0, "states_at_fermi_level_with_spin_orbit_per_eV_per_atom": 0.4, "dimensions_of_bonding": 3, "is_polar": false, "nearest_neighbours_Å": {"Ge–Ge": 2.44, "Au–Ge": 2.6, "Au–Au": 2.79, "Ca–Au": 3.01}, "neighbours": {"Ca1": "6 Au (2 at 3.06, 2 at 3.13 and 2 at 3.25 Å) and 4 Ge (2 at 3.10 and 2 at 3.14 Å)", "Ca2": "8 Au at 3.01 to 3.34 Å and 2 Ge at 3.05 Å", "Au1": "4 Au (2 at 2.79 and 2 at 2.84 Å) and 4 Ca at 3.01 Å", "Au2": "1 Ge at 2.62 Å, 3 Au (1 at 2.84, 1 at 2.95 and 1 at 3.14 Å) and 6 Ca (2 at 3.06, 2 at 3.25 and 2 at 3.26 Å)", "Au3": "1 Ge at 2.60 Å, 3 Au (1 at 2.79, 1 at 3.10 and 1 at 3.14 Å) and 6 Ca (2 at 3.11, 2 at 3.13 and 2 at 3.34 Å)", "Ge": "1 Ge at 2.44 Å, 2 Au at 2.60 and 2.62 Å and 6 Ca (2 at 3.05, 2 at 3.10 and 2 at 3.14 Å)"}, "shortest_distances_of_other_pairs_Å": {"Ca–Ca": 3.73}, "lowest_mixture_of_other_formulas": [{"formula": "CaAuGe", "space_group": "Pnma", "share_of_atoms": 0.545, "formation_energy_eV_per_atom": -0.788, "structure_is_from": "the Materials Project"}, {"formula": "Ca7Au10", "space_group": "Cmce", "share_of_atoms": 0.309, "formation_energy_eV_per_atom": -0.817, "structure_is_by_analogy": true}, {"formula": "Ca3Au5", "space_group": "P-62m", "share_of_atoms": 0.145, "formation_energy_eV_per_atom": -0.8, "structure_is_from": "Alexandria"}], "energy_above_that_mixture_meV_per_atom": 91}, "structure": {"cell": {"a": 7.045, "b": 4.158, "c": 8.493, "beta": 94.26}, "sites": [["Ca", "2m", 0.2488, 0, 0.5911], ["Ca", "2m", 0.2828, 0, 0.1229], ["Au", "1b", 0, 0.5, 0], ["Au", "2n", 0.0513, 0.5, 0.3345], ["Au", "2n", 0.3454, 0.5, 0.8602], ["Ge", "2n", 0.4248, 0.5, 0.3658]], "relaxed_in": "r²SCAN", "before_relaxation": {"source": "a calculated one from the Alexandria database", "space_group": "P2/m", "cell": {"a": 7.277, "b": 4.104, "c": 8.588, "beta": 92.49}, "sites": [["Ca", "2m", 0.2432, 0, 0.5983], ["Ca", "2m", 0.2821, 0, 0.1274], ["Au", "1b", 0, 0.5, 0], ["Au", "2n", 0.0637, 0.5, 0.3397], ["Au", "2n", 0.3513, 0.5, 0.8662], ["Ge", "2n", 0.4295, 0.5, 0.3685]]}}, "notes_on_the_results": {"notes": ["No lower state came from starting with parallel spins."]}, "run_times": {"relaxation_and_ground_state": ["The learned potential PET-MAD, first guess at the structure, which DFT may not use (11 atoms): 14 s on 4 vCPUs (AMD EPYC).", "r²SCAN single point, 2 runs (11 atoms): 24 s (140 k-points, light settings) and 25 s (40 k-points, spin-polarised) on 4 vCPUs (Intel Xeon).", "r²SCAN single point, 3 runs (11 atoms): from 17 s (140 k-points, spin-polarised, light settings) to 21 s (336 k-points) on 16 vCPUs (Intel Xeon), summing to 57 s.", "r²SCAN relaxation (11 atoms, 168 k-points, 6 steps): 17 s on 16 vCPUs (Intel Xeon).", "r²SCAN single point with band energies (11 atoms, 192 k-points, bands at 261 k-points): 23 s on 16 vCPUs (Intel Xeon).", "r²SCAN single point with density of states (11 atoms, 72 k-points, 576-point k-mesh for the density of states): 19 s on 16 vCPUs (Intel Xeon).", "r²SCAN+SOC single point with density of states (11 atoms, 72 k-points, 576-point k-mesh for the density of states): 61 s on 16 vCPUs (Intel Xeon).", "Together these used 51 vCPU-minutes."]}}